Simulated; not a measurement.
{"formula": "Zn2GaPN4", "space_group": "I-4", "property": "point defect", "of": {"defect": "interstitial Ga"}, "method": {"name": "HSE06 supercell at one k-point, with the atoms held where r²SCAN left them after a search in PBEsol, and corrected for its size", "program": "VASP 6.6.1, with our DFT code for the band gap and the permittivities, and pydefect 0.10.1 for the correction", "known_error": "This sort of defect wasn't checked systematically, but donors' levels deeper than 0.1 eV were 0.3 eV from measured ones on average, and anion vacancies' 0.5 eV."}, "notes": ["Charges from +3 to −1 were calculated, in a supercell of 80 atoms whose images lie 9.6 Å apart. There, at one mean-value k-point, away from Γ, VASP relaxed 41 defect structures with PBEsol, and then, with r²SCAN, the best at each charge that the defect held. A relaxation stops, often at its first step in the second functional, once it is predicted to gain under 4 meV more in the first or 8 meV in the second, and that gain is counted. One that runs out of steps may have up to 50 meV left. The size correction (after Kumagai and Oba) uses a static permittivity of 9.9 to 10.0 by axis.", "VASP then ran HSE06 on six of the defect's structures and on the perfect cell, with the atoms held. Those are the states that were stable in r²SCAN or might become so, and the hybrid hasn't tested any other charge. The valence-band top is the perfect cell's highest level, moved by r²SCAN's step from its k-point to the true top, and the gap of 3.9 eV is HSE06's by our DFT code.", "Each charge's spin was chosen in PBEsol, at a k-point that splits degenerate levels, so a higher one may be the true one. Only its likeliest places were calculated, so a lower one may have been missed. Only the nearest neighbours are listed, so longer bonds may be left out.", "The remaining notes are on the crystal's structure and ground state.", "The gap in r²SCAN is typically 20 to 30% too narrow, by our tests."], "caution": "Some of these results are doubtful; see the notes after them.", "structure": {"cell": {"a": 4.471, "c": 8.479}, "sites": [["Zn", "2a", 0, 0, 0], ["Zn", "2c", 0, 0.5, 0.25], ["Ga", "2b", 0, 0, 0.5], ["P", "2d", 0, 0.5, 0.75], ["N", "8g", 0.2047, 0.7216, 0.6363]], "relaxed_in": "r²SCAN", "starting_structure": "a calculated one from the Alexandria database"}, "values": {"host_band_gap_eV": 3.88, "stable_charges": [3, 2, 1, -1], "further_charges_may_be_stable": true, "transition_levels": [{"charges": "+3/+2", "above_valence_band_eV": 2.36, "below_conduction_band_eV": 1.52}, {"charges": "+2/+1", "above_valence_band_eV": 2.4, "below_conduction_band_eV": 1.48}, {"charges": "+1/-1", "above_valence_band_eV": 3.33, "below_conduction_band_eV": 0.55}]}, "ground_state": {"method": "r²SCAN", "program": "our DFT code", "energy_above_hull_meV_per_atom": 12, "magnetic_order": "none"}, "notes_on_the_results": {"notes": ["As the Fermi level rises through the gap, the defect's charge goes from +3 to +2, then +1, then −1. (+3/+2) lies 2.36 eV above the valence-band top and 1.52 eV below the conduction-band bottom. (+2/+1) lies 2.40 eV above the valence-band top and 1.48 eV below the conduction-band bottom. (+1/−1) lies 3.33 eV above the valence-band top and 0.55 eV below the conduction-band bottom. It takes more than one electron at once, but there the charge 0 lies 0.07 eV higher, so near that a negative U isn't shown.", "At a charge of +3, it has 4 N at 1.89 to 2.00 Å, and one Zn atom has moved 2.4 Å away from it. At a charge of +2, with one unpaired electron and 73% of the atoms' spin on two Zn and two N, it has 4 N at 1.95 Å, and one Zn atom has moved 3.4 Å away from it. At a charge of +1, it has 2 N at 1.91 to 1.94 Å and 1 Zn at 2.17 Å, and one Zn atom has moved 1.2 Å away from it. At a charge of −1, it has 4 N at 1.85 to 1.97 Å, and one P atom has moved 2.5 Å away from it.", "Where this defect's charge is +3 or +2, an atom has left its site, or a carrier lies some way off, so the defect has no clear centre. The size correction's point charge is then put at whichever of several places, among the defect's parts, makes the correction largest. One point charge describes so extended a defect only roughly, so those energies and their levels are less sure.", "At charges of +3, +1 and −1, 22 of the structures began with this Ga exchanged with a nearby Zn or P, or in a further void, between cations. Low-lying results were relaxed at neighbouring charges too. The promising ones were relaxed with r²SCAN too, and were to count only where they lay over 0.05 eV below the best other structure. In VASP's runs with r²SCAN, those led to a lower structure than the rest of the search did, by 1.23 eV at +3, 0.49 eV at +2 and 0.61 eV at −1. At +2 the hybrid was run both on the best of those structures and on the best other one, and took the lower by its own energies. At +3 and +2 this Ga has taken the place of one Zn, and lies 0.02 to 0.14 Å from that site. So the defect is there really Ga on Zn's site, with an interstitial Zn 2.59 to 3.37 Å away. At +3 that Zn has 4 N at 1.92 to 2.24 Å and 1 Zn at 2.29 Å. At −1 this Ga has taken the place of one P, and lies 0.22 Å from that site. So the defect is there really Ga on P's site, with an interstitial P 2.63 Å away. At −1 that P has 2 N at 1.71 to 1.78 Å and 1 Zn at 2.09 Å. No barrier between the forms was calculated, so a higher one may persist, with other levels. Not every stable charge has that form, and a level between two forms holds only in equilibrium, since the atoms have to change places. Once this Ga has the site of one Zn or P, and that atom lies about 3.4 Å away or more, the two are taken as separate defects, and aren't counted here. Those may together cost less.", "The charge +2 is stable by only 0.02 eV, which is within this method's error, so it may not be stable at all. HSE06 often makes so wide a gap too narrow, by a few tenths of an eV or, in the widest, by over 2 eV, so levels may lie further from one edge or both than is given, and one just inside the true gap may be missed.", "The remaining notes are on the crystal's structure and ground state.", "The crystal lies 12 meV per atom above another structure of this formula, one from our own calculations in space group Pc."]}, "run_times": {"this_property": ["Our DFT code, r²SCAN single point (8 atoms, 5×5×5 k-mesh): 6 s on 4 vCPUs (AMD EPYC).", "Our DFT code, HSE06 single point with band energies (8 atoms, 5×5×5 k-mesh, bands at 3 k-points): 32 s on 16 vCPUs (AMD EPYC).", "Our DFT code, r²SCAN single point with band energies (8 atoms, 245 k-points, bands at 4 k-points): 9 s on 4 vCPUs (AMD EPYC).", "Our DFT code, r²SCAN DFPT Γ-point phonons, permittivity and Born charges with their ground state (8 atoms, 5×5×5 k-mesh, further k-points of its own for the field's response): 9 s on 16 vCPUs (AMD EPYC).", "pydefect, finite-size charge corrections, 50 runs: 2 to 5 s each on 4 vCPUs, summing to 2.3 min.", "Its runs, timed or not, include those on the perfect crystal, and the semilocal search for the defect's structures."]}}